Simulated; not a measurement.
{"formula": "Ca2Cu4InGa3", "space_group": "P-4m2", "property": "optical response and colour of a metal", "method": {"name": "r²SCAN", "program": "dft", "known_error": "In our tests on 21 metals, its reflectance near 633 nm missed the measured one by 4 percentage points in the median, but by 19 to 28 in copper, TiN and AuAl₂, and in an earlier test by 38 in VN."}, "notes": ["The spectrum is that of independent particles, without local fields or spin–orbit coupling. The free electrons' damping isn't calculated, but taken as 0.1 eV. The transitions between bands are smeared by 0.1 eV, and their lifetimes, which would smooth peaks and dips, are left out.", "A reflectance is a flat surface's at normal incidence, and the colour is that of its mirror reflection in daylight. They and ε are means over polarisations. The film is free-standing and has that mean ε, and the sunlight is AM1.5G. The sphere is far smaller than the wavelength, and a value for a range is a mean over photon energy.", "r²SCAN puts the filled d bands of Cu too high, so any transitions from them begin too low, in a true metal by some tenths of an eV.", "The lowest plasmon is taken as the first energy at which ε₁ rises through zero with an ε₂ under 2, or under 5 if that zero is sharp. The strongest peak of energy loss can lie far higher. Over 8 eV ε₁ often grazes zero, so the plasmon can be many eV wide, and another zero could have counted. Its energy hasn't been tested against measurement."], "structure": {"cell": {"a": 4.224, "c": 10.252}, "sites": [["Ca", "2g", 0, 0.5, 0.2387], ["Cu", "1a", 0, 0, 0], ["Cu", "1b", 0.5, 0.5, 0], ["Cu", "2g", 0, 0.5, 0.6472], ["In", "1c", 0.5, 0.5, 0.5], ["Ga", "1d", 0, 0, 0.5], ["Ga", "2g", 0, 0.5, 0.8829]], "relaxed_in": "r²SCAN", "starting_structure": "a calculated one from the Alexandria database"}, "values": {"unscreened_plasma_energy_of_free_electrons_eV": 5.68, "least_unscreened_plasma_energy_over_polarisations_eV": 3.88, "polarisation_of_plasmon_and_onset": "across c", "lowest_plasmon_eV": 12.69, "interband_onset_eV": null, "reflectance_percent": {"450 nm": 65, "550 nm": 72, "633 nm": 70, "650 nm": 69}, "permittivity_at_633_nm": {"ε1": -13, "ε2": 16}, "interband_ε2": {"0.5 eV": 94, "0.75 eV": 50, "1 eV": 32, "1.25 eV": 22, "1.5 eV": 21, "2 eV": 15, "3 eV": 4.8, "5 eV": 5.7}, "plasmonic_quality_−ε1/ε2_at_633_nm": 0.83, "colour_CIELAB": {"L*": 88, "a*": -3, "b*": 6, "C*": 6}, "sunlight_absorbed_by_an_opaque_piece_percent": 27, "daylight_through_a_10_nm_film_percent": 31, "width_of_hyperbolic_range_eV": 0.0, "absorption_of_a_small_sphere_in_water_um2_per_um3": {"400 to 700 nm": 28, "700 to 1350 nm": 3.8}, "mean_interband_ε2_from_800_to_2500_nm": 38}, "ground_state": {"method": "r²SCAN", "program": "dft", "energy_above_hull_meV_per_atom": 47, "magnetic_order": "none"}, "notes_on_the_results": {"notes": ["The free electrons' plasma energy is 5.68 eV (6.4 across c and 3.9 along c). The plasmon is given for light polarised across c, where the crystal conducts best. With the transitions between bands, the lowest plasmon lies at 12.69 eV, where that polarisation's ε₁ rises through zero and ε₂, with the free electrons' part, is 0.57. By axis, the lowest plasmons are: none under 8 eV across c and 3.16 eV (a zero at 0.28 eV is too damped) along c.", "Up to 8 eV, the mean ε₂ of the transitions between bands has a local peak of 8.4 at 4.0 eV. For light polarised across c, the ε₂ of the transitions between bands is already over 1 at 0.3 eV, the lowest energy that is looked at, so no onset is given. A clear window, in which it stays under 1 just above the plasmon, is looked for only where the plasmon lies under 5 eV.", "At 633 nm, depending on the polarisation, it reflects 68% across c and 75% along c, a contrast of 8 points by the unrounded values.", "Between 0.5 and 5 eV, a small sphere of it in water absorbs with its most prominent peak at 2.96 eV, where its cross-section for each volume is 67 μm² per μm³ and ε is −2.9 + 3.0i for the polarisation that absorbs most. By 5 eV that cross-section has risen further, to 92. The sphere's plasmon needs ε₁ near −3.5 and a small ε₂.", "From 3.17 eV to 4.00 eV, ε₁ is negative for one polarisation and positive for another. But to count as hyperbolic it has to be larger in size than ε₂ in both, and no such range is 0.05 eV wide. Within that stretch it comes nearest at 3.36 eV, where ε is −1.7 + 5.9i across c and 1.5 + 5.6i along c."]}, "run_times": {"this_property": ["r²SCAN single point with independent-particle optics (10 atoms, 300 k-points, 75-point k-mesh for the optics, 142 bands, k·p interpolation between the k-points): 82 s on 4 vCPUs (AMD EPYC)."]}}